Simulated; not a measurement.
{"formula": "Ga2GeTe", "space_group": "I-42d", "property": "Seebeck coefficient against doping and temperature", "of": {"carriers": "holes"}, "method": {"name": "Boltzmann equation at a constant relaxation time, on HSE06's bands with spin–orbit coupling, as our own script fitted them to its levels and r²SCAN's", "program": "The DFT code and BoltzTraP2 26.3.1", "known_error": "In our tests on 16 doped crystals with gaps under 1 eV in r²SCAN, it missed 66 measured coefficients by 20 μV/K in the median, and nine in ten by under 70."}, "notes": ["BoltzTraP2 interpolated the bands from 221 k-points that symmetry leaves distinct, and misses further points near the edges by about 2 meV.", "Each mass is that of one parabolic band with as many holes and the same conductivity or Seebeck coefficient.", "The values without an axis are for grains of all orientations side by side.", "While one sign of carrier conducts, the coefficient depends on how the relaxation time changes with energy, and not on its length. The second set of values has scattering in proportion to the density of states, which in doped crystals missed measurements by more, nearly always falling short, and sometimes had the wrong sign.", "Doping only moves the Fermi level in the static crystal's bands, which is crude at 10²¹ per cm³. Phonon drag and polarons are left out, and whether the crystal can be so doped or so heated isn't calculated.", "The remaining notes are on the crystal's structure and ground state.", "Without spin–orbit coupling, a narrow gap in r²SCAN+rVV10 of a compound of Sb, Te, Hg or Tl can be too wide as well as too narrow.", "With spin–orbit coupling a gap in r²SCAN+rVV10 is usually too narrow, so it needn't be nearer the real one than the gap without."], "values": {"net_doping_per_cm3": [1e+18, 1e+19, 1e+20, 1e+21], "seebeck_coefficient_microvolt_per_K": {"300 K": [374, 208, 86, 33], "600 K": [513, 321, 158, 64], "900 K": [582, 395, 216, 91]}, "seebeck_coefficient_with_scattering_by_density_of_states_microvolt_per_K": {"300 K": [240, 99, 41, 14], "600 K": [390, 208, 83, 26], "900 K": [446, 283, 125, 38]}, "seebeck_coefficient_by_axis_microvolt_per_K": {"a": {"300 K": [365, 203, 86, 33], "600 K": [511, 320, 159, 64], "900 K": [581, 395, 216, 91]}, "c": {"300 K": [398, 219, 85, 32], "600 K": [519, 325, 157, 63], "900 K": [582, 395, 214, 92]}}, "conductivity_over_relaxation_time_1e18_per_ohm_m_s": {"300 K": [0.084, 0.77, 6.8, 56], "600 K": [0.071, 0.7, 6.5, 56], "900 K": [0.066, 0.65, 6.2, 55]}, "conductivity_over_relaxation_time_by_axis_1e18_per_ohm_m_s": {"a": {"300 K": [0.091, 0.8, 6.9, 58], "600 K": [0.074, 0.72, 6.7, 58], "900 K": [0.068, 0.67, 6.4, 57]}, "c": {"300 K": [0.07, 0.7, 6.5, 52], "600 K": [0.066, 0.65, 6.2, 51], "900 K": [0.062, 0.61, 5.9, 51]}}, "undoped_seebeck_coefficient_microvolt_per_K": {"600 K": -539, "900 K": -364}, "undoped_seebeck_coefficient_with_scattering_by_density_of_states_microvolt_per_K": {"600 K": -800, "900 K": -503}, "undoped_seebeck_coefficient_by_axis_microvolt_per_K": {"a": {"600 K": -536, "900 K": -363}, "c": {"600 K": -547, "900 K": -364}}, "undoped_conductivity_over_relaxation_time_1e18_per_ohm_m_s": {"600 K": 0.00016, "900 K": 0.011}, "undoped_conductivity_over_relaxation_time_by_axis_1e18_per_ohm_m_s": {"a": {"600 K": 0.00016, "900 K": 0.011}, "c": {"600 K": 0.00015, "900 K": 0.0099}}, "undoped_carriers_of_each_sign_per_cm3": {"600 K": 560000000000000.0, "900 K": 4.6e+16}, "fermi_level_below_the_valence_band_top_eV": {"300 K": [-0.03, 0.04, 0.16, 0.46], "600 K": [-0.15, -0.03, 0.13, 0.45], "900 K": [-0.3, -0.11, 0.09, 0.44]}, "conductivity_mass_in_electron_masses": {"300 K": [0.33, 0.37, 0.42, 0.5], "600 K": [0.4, 0.4, 0.43, 0.51], "900 K": [0.43, 0.43, 0.45, 0.52]}, "seebeck_mass_in_electron_masses": {"300 K": [0.39, 0.48, 0.65, 1.1], "600 K": [0.58, 0.6, 0.71, 1.1], "900 K": [0.71, 0.72, 0.79, 1.1]}, "highest_power_factor_over_relaxation_time_1e10_W_per_m_K2_s": {"300 K": 6.1, "600 K": 23, "900 K": 46}, "doping_at_that_power_factor_per_cm3": {"300 K": 9e+20, "600 K": 9e+20, "900 K": 1e+21}, "seebeck_coefficient_at_that_power_factor_microvolt_per_K": {"300 K": 34, "600 K": 66, "900 K": 91}, "with_a_coefficient_of_at_least_100_microvolt_per_K": {"highest_power_factor_over_relaxation_time_1e10_W_per_m_K2_s": {"300 K": 4.9, "600 K": 20, "900 K": 45}, "doping_at_that_power_factor_per_cm3": {"300 K": 7e+19, "600 K": 3e+20, "900 K": 8e+20}, "seebeck_coefficient_at_that_power_factor_microvolt_per_K": {"300 K": 100, "600 K": 100, "900 K": 101}}, "gap_of_these_bands_eV": 1.0}, "structure": {"cell": {"a": 5.934, "c": 11.879}, "sites": [["Ga", "8d", 0.2056, 0.25, 0.125], ["Ge", "4a", 0, 0, 0], ["Te", "4b", 0, 0, 0.5]], "relaxed_in": "r²SCAN+rVV10", "starting_structure": "a calculated one from the Alexandria database"}, "ground_state": {"method": "r²SCAN+rVV10", "program": "dft", "energy_above_hull_meV_per_atom": 0, "magnetic_order": "none"}, "notes_on_the_results": {"notes": ["The bands are r²SCAN's, corrected by a fit to HSE06's own levels at 41 k-points. Near the edges the fit misses a point that is left out of it by about 4 meV, on average.", "The bands have a gap of 1.00 eV, against a gap of 0.62 eV in r²SCAN with spin–orbit coupling.", "Within 0.3 eV of their top, the valence bands have maxima at Γ (one valley) and at Γ (one valley, 0.07 eV lower).", "The undoped values hang on the gap, and the coefficient above all on the assumption that electrons and holes have the same relaxation time. At 600 and 900 K they hold only for a perfect crystal, since a real one's defects can outnumber so few carriers. At 300 K the gap is too wide for the sums to give them.", "The highest power factor is sought among the dopings of 10¹⁷ to 10²¹ per cm³ that give the coefficient the carriers' own sign, and leave the Fermi level within 0.5 eV of the gap. At 900 K it is still rising at one of those limits. At 300, 600 and 900 K its coefficient is under 100 μV/K in size, so the carriers' own conduction of heat would leave a poor thermoelectric."]}, "run_times": {"this_property": ["r²SCAN single point, 2 runs (8 atoms): 12 s (75 k-points) and 16 s (200 k-points) on 4 vCPUs (Intel Xeon).", "r²SCAN single point with band energies, 2 runs (8 atoms, 147 k-points): 22 s (bands at 70 k-points) and 23 s (bands at 3 k-points) on 4 vCPUs (Intel Xeon).", "r²SCAN+SOC single point with band energies, 7 runs (8 atoms, 5×5×5 k-mesh): from 8 s (bands at 4 k-points) to 69 s (bands at 93 k-points) on 16 vCPUs, summing to 2.5 min.", "Gaussian-process model of a hybrid's correction to the bands, 3 runs: 1 to 2 s each on 4 vCPUs (Intel Xeon), summing to 4 s.", "HSE06+SOC single point with band energies, 2 runs (8 atoms, 16 k-points, light settings): 3.2 min (bands at 20 k-points) and 3.4 min (bands at 16 k-points) on 16 vCPUs (AMD EPYC).", "BoltzTraP2, band interpolation and Boltzmann transport (8 atoms, 18 bands, 221 irreducible k-points): 11 s on 4 vCPUs (Intel Xeon).", "BoltzTraP2, band interpolation and search for valleys (8 atoms, 18 bands, 221 irreducible k-points): 10 s on 4 vCPUs (Intel Xeon).", "Together these used 2.5 vCPU-hours."]}}